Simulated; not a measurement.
{"formula": "PtTe", "space_group": "P4_2/mmc", "property": "optical response and colour of a metal", "method": {"name": "r²SCAN+rVV10", "program": "dft", "known_error": "In our tests on 21 metals, its reflectance near 633 nm missed the measured one by 4 percentage points in the median, but by 19 to 28 in copper, TiN and AuAl₂, and in an earlier test by 38 in VN."}, "notes": ["The spectrum is that of independent particles, without local fields or spin–orbit coupling. The free electrons' damping isn't calculated, but taken as 0.1 eV. The transitions between bands are smeared by 0.1 eV, and their lifetimes, which would smooth peaks and dips, are left out.", "A reflectance is a flat surface's at normal incidence, and the colour is that of its mirror reflection in daylight. They and ε are means over polarisations. The film is free-standing and has that mean ε, and the sunlight is AM1.5G. The sphere is far smaller than the wavelength, and a value for a range is a mean over photon energy."], "caution": "Some of these results are doubtful; see the notes after them.", "structure": {"cell": {"a": 3.912, "c": 6.837}, "sites": [["Pt", "2c", 0, 0.5, 0], ["Te", "2e", 0, 0, 0.25]], "relaxed_in": "r²SCAN+rVV10", "starting_structure": "a guess, made by putting other elements into another crystal's structure, and relaxing or resizing it with learned potentials"}, "values": {"unscreened_plasma_energy_of_free_electrons_eV": null, "polarisation_of_plasmon_and_onset": "none, as they are those of the mean ε", "lowest_plasmon_eV": null, "interband_onset_eV": 0.85, "reflectance_percent": {"450 nm": 50, "550 nm": 50, "633 nm": 46, "650 nm": 45}, "permittivity_at_633_nm": {"ε1": 22, "ε2": 12}, "interband_ε2": {"0.5 eV": 0.0, "0.75 eV": 0.49, "1 eV": 1.7, "1.25 eV": 5.4, "1.5 eV": 7.3, "2 eV": 14, "3 eV": 14, "5 eV": 7.6}, "colour_CIELAB": {"L*": 76, "a*": -2, "b*": 0, "C*": 2}, "sunlight_absorbed_by_an_opaque_piece_percent": 57, "daylight_through_a_10_nm_film_percent": 20, "width_of_hyperbolic_range_eV": 0.0, "absorption_of_a_small_sphere_in_water_um2_per_um3": {"400 to 700 nm": 10, "700 to 1350 nm": 1.2}, "mean_interband_ε2_from_800_to_2500_nm": 3.0}, "ground_state": {"method": "r²SCAN+rVV10", "program": "dft", "energy_above_hull_meV_per_atom": 116, "magnetic_order": "none"}, "notes_on_the_results": {"notes": ["In this method it is a semimetal, whose few free carriers depend on how the Fermi level is smeared. Their plasma energy comes out about 1.0 eV (0.8 across c and 1.2 along c), which is too rough to count as a value, and the plasmon gets none either.", "Up to 8 eV, the mean ε₂ of the transitions between bands has local peaks of 22 at 2.4 eV and 8.8 at 5.6 eV. It first reaches 1 at 0.85 eV.", "At 633 nm, depending on the polarisation, it reflects 45% across c and 49% along c, a contrast of 4 points.", "The absorption of a small sphere of it in water has no strong, clear peak between 0.5 and 5 eV, but rises to 39 μm² per μm³ by 5 eV. The sphere's plasmon needs ε₁ near −3.5 and a small ε₂.", "From 4.83 eV to 6.18 eV, ε₁ is negative for one polarisation and positive for another, and that is the widest of several such stretches. But to count as hyperbolic it has to be larger in size than ε₂ in both, and no such range is 0.05 eV wide. Within that stretch it comes nearest at 5.08 eV, where ε is 4.6 + 6.5i across c and −2.1 + 9.4i along c.", "The remaining notes are on the crystal's structure and ground state.", "The crystal lies 116 meV per atom above another structure of this formula, a measured one (COD 8104022) in space group R-3m."]}, "run_times": {"this_property": ["r²SCAN+rVV10 single point with independent-particle optics (4 atoms, 576 k-points, 75 bands, k·p interpolation between the k-points): 53 s on 4 vCPUs (Intel Xeon)."]}}